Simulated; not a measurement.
{"formula": "Sc2Te3", "space_group": "Fddd", "property": "barrier to an ion's migration", "of": {"ion": "Te", "charge": -2, "mechanism": "vacancy", "path": "the easiest"}, "method": {"name": "HSE06 in a supercell, on paths from nudged elastic bands in the learned potential PET-MAD", "program": "The DFT code, with UPET 0.3.1 and ASE 3.30 for the paths", "known_error": "In our tests on 21 barriers of charged defects in insulators, nearly all of them vacancies, HSE06 missed the measured one by 0.16 eV on average and was too low in 17, where r²SCAN missed by 0.13 eV."}, "notes": ["The barrier is the least energy, above the lowest form of one isolated vacancy, at which the hops that were found join into an endless path. The energy to make the vacancy, its binding to other defects, and zero-point motion are left out.", "The potential's own figures come from structures that the learned potential PET-MAD relaxed and DFT didn't. The potential was trained on r²SCAN, and has no notion of charge.", "HSE06 samples the supercell's whole zone with a mesh of 3 k-points.", "An element's sites are numbered in the order in which the structure lists them.", "The search follows a limited number of forms and hops, and can miss a lower path.", "Fixed settings of the search for hops, unless a run says otherwise: BFGS relaxes the defect's forms to 0.015 eV/Å or for 150 steps, whichever comes first. Each hop is first relaxed halfway along, in up to 5 of the roomiest ways past the atoms in between. Only hops that may bear on a barrier, and a few more, get a band, by one of those ways. Another way gets one only if its middle lies below that band's top, so a lower way can be missed. A band starts with 5 to 9 images between its ends, and has springs of 1 eV/Å² and the improved tangent. FIRE moves it to 0.3 eV/Å or for 25 steps, and then, with its top image climbing and looser limits for the others, to 0.04 eV/Å or for 80 steps. A band that passes a resting place is split there. A top image that hasn't settled is then moved on its own, by BFGS. A hop is given up if its ends relax to other places, if over 0.12 eV/Å is left on its top image, or if an atom jumps over 2.2 Å between images. In a larger cell BFGS relaxes each form and saddle to 0.01 eV/Å or for 110 steps, with a saddle kept from moving along its band. Any band still running 120 minutes into the search is stopped, and so is any relaxation at 180 minutes.", "Fixed settings of DFT's correction of a hop: it takes up to 10 quasi-Newton steps, which start from the potential's force constants and move no atom over 0.2 Å. They end once the next is predicted to change the energy by under 0.02 eV, or 0.06 after the last that is allowed, and that change is added. A saddle whose first forces reach 0.15 eV/Å (rms) is also tested by a step off it, if any step is left. HSE06 takes its own such steps after the semilocal functional's, from that one's geometry and force constants wherever it has settled the cell.", "The values leave out spin–orbit coupling.", "The remaining notes are on the crystal's structure and ground state.", "With spin–orbit coupling a gap in r²SCAN+rVV10 is usually too narrow, so it needn't be nearer the real one than the gap without."], "caution": "Some of these results are doubtful; see the notes after them.", "structure": {"origin_choice": 2, "cell": {"a": 8.255, "b": 11.661, "c": 24.681}, "sites": [["Sc", "16g", 0.125, 0.125, 0.0428], ["Sc", "16g", 0.125, 0.125, 0.3746], ["Te", "16e", 0.378, 0.125, 0.125], ["Te", "32h", 0.1247, 0.3749, 0.5419]], "relaxed_in": "r²SCAN+rVV10", "starting_structure": "a measured one from the Crystallography Open Database"}, "values": {"barrier_eV": 1.62, "hops_calculated_in_DFT": [{"between": "Te2 and Te2", "length_Å": 4.1, "direction": "along c", "saddle_above_the_lowest_form_eV": 1.34}, {"between": "Te2 and Te1", "length_Å": 4.13, "saddle_above_the_lowest_form_eV": 1.5}, {"between": "Te2 and Te1", "length_Å": 4.13, "saddle_above_the_lowest_form_eV": 1.55}, {"between": "Te2 and Te2", "length_Å": 4.12, "direction": "along a", "saddle_above_the_lowest_form_eV": 1.62}, {"between": "Te2 and Te1", "length_Å": 4.11, "saddle_above_the_lowest_form_eV": 1.64}, {"between": "Te2 and Te1", "length_Å": 4.12, "direction": "along c", "saddle_above_the_lowest_form_eV": 1.65}, {"between": "Te2 and Te2", "length_Å": 4.13, "saddle_above_the_lowest_form_eV": 1.67}, {"between": "Te2 and Te2", "length_Å": 4.13, "saddle_above_the_lowest_form_eV": 1.72}], "energy_above_the_lowest_form_eV": {"Te2": 0.0, "Te1": 0.07}, "neighbours_of_the_moving_ion": {"at_the_limiting_saddle": "2 Sc at 2.67 Å, 2 more Sc at 3.44 to 3.49 Å and 4 Te at 3.61 to 3.73 Å", "nearest_other_atom_there": "Te at 4.70 Å", "nearest_Sc_there_had_they_not_moved": "1.98 to 2.15 Å", "nearest_Sc_when_it_is_on_its_lattice_site": "4 at 2.90 to 2.94 Å"}, "by_the_learned_potential_alone": {"barrier_without_size_correction_eV": 1.69, "energies_along_the_limiting_hop_without_size_correction_eV": [0.0, 0.29, 0.88, 1.38, 1.69, 1.37, 0.82, 0.27, 0.01], "limiting_hop_bows_by_Å": 0.1}}, "ground_state": {"method": "r²SCAN+rVV10", "program": "dft", "energy_above_hull_meV_per_atom": 0, "magnetic_order": "none"}, "notes_on_the_results": {"notes": ["The supercell has 60 atoms and repeats every 11.7 Å, with the crystal's lattice held. The vacancy is made by removing Te²⁻, against a uniform background charge, so no polaron goes with it. The lattice is r²SCAN+rVV10's, and HSE06's own could give another barrier. Nothing is added to HSE06 for the dispersion forces that the ground state's method has. The potential has no notion of charge, so its own energies may be those of another charge.", "As the potential relaxes it in this supercell, without DFT, the vacancy is lowest at Te2. It is 0.15 eV higher at Te1.", "The barrier isn't corrected for the strain between the defect and its periodic copies, which is often worth 0.1 eV. The potential's correction, from a cell of 240 atoms (21.0 Å), wasn't applied, since its energies shift there against each other by up to 0.17 eV, which for an anion's vacancy may come from a change of its charge in the potential, and not from strain. By a sum over point charges, the charge's interaction with its copies makes the barrier too high by about 0.6 eV divided by the static permittivity, which wasn't calculated.", "For comparison, r²SCAN+rVV10 by the DFT code puts the limiting saddle 1.64 eV above the same form of the vacancy, in the same supercell, where HSE06 has 1.62. r²SCAN+rVV10's forces were already small for the vacancy, which it left as the potential had relaxed it.", "On the vacancy as the potential had relaxed it, HSE06 found forces of 0.06 eV/Å (rms), and took 1 step, which moved atoms by up to 0.03 Å. On the saddle as r²SCAN+rVV10 had relaxed it, HSE06 found forces of 0.06 eV/Å (rms), for which the change from relaxing, under 0.02 eV, was only estimated.", "Of 19 candidate hops, the potential has a finished band for 11. With no correction for the cell's size, it has the limiting hop's top at 1.69 eV. The lowest hops that this calculation left to the potential are one from Te1 to Te1, of 4.18 Å along a, with its top at 1.64 eV; one from Te2 to Te2, of 4.13 Å along a, at 2.15 eV; one from Te2 to Te1, of 4.11 Å, at 2.16 eV. Those with no finished band include one from Te2 to Te2, of 4.13 Å, whose roughly relaxed middle lies at 2.89 eV.", "In the supercell the potential has 1.69 eV for the saddle that limits its own easiest path, and on the same structures, with no atom moved, a second potential, PET-OMat, has 1.51 eV.", "The remaining notes are on the crystal's structure and ground state.", "In r²SCAN+rVV10, a gap as narrow as this crystal's is often half the real one, or less."]}, "run_times": {"this_property": ["HSE06 single point (20 atoms, 9 k-points): 25 s on 16 vCPUs (AMD EPYC).", "HSE06 single point, 13 runs (59 atoms, 3 k-points, charged cell): 68 s to 1.9 min each on 32 vCPUs (AMD EPYC), summing to 18 min.", "r²SCAN+rVV10 single point (20 atoms, 9 k-points): 15 s on 4 vCPUs (AMD EPYC).", "r²SCAN+rVV10 single point, 19 runs (59 atoms, 3 k-points, charged cell): 15 to 27 s each on 16 vCPUs (AMD EPYC), summing to 6.2 min.", "The learned potential PET-MAD, relaxations and nudged elastic bands for a vacancy's hops, then single points of the smaller cell in PET-OMat (59 atoms, at least 11 paths, minima and saddles relaxed again with 239 atoms): 6.3 min on 16 vCPUs (AMD EPYC).", "The learned potential PET-MAD, finite-difference Hessian to precondition DFT's steps, 10 runs (59 atoms): 30 to 64 s each on 4 vCPUs, summing to 6.5 min.", "Together these used 14 vCPU-hours."]}}